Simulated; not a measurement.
{"formula": "C24H38Si2", "space_group": "P-1", "property": "refractive index and optical absorption", "method": {"name": "r²SCAN+rVV10 by independent particles, moved to HSE06's gap, without excitons, local fields, phonons or spin–orbit coupling", "program": "dft", "known_error": "In our tests on three crystals of molecules or rare-gas atoms the refractive index was 6 to 9% too high, partly because their relaxed cells are denser than the measured ones."}, "notes": ["Local fields, which are strong in a molecule or a molecular ion, would lower the index most along its bonds, and can halve the birefringence.", "The onsets rest on HSE06's gap, which is too narrow in such crystals, and leave out excitons, which lower a real edge and so take back much of that error, or reverse it. In our two tests, that gap lay 0.3 and 0.4 eV above the measured edge of absorption.", "Coordinates of k are in the reciprocal axes of the conventional cell.", "The remaining notes are on the crystal's structure and ground state.", "In a crystal of molecules, the gap in r²SCAN+rVV10 was typically 35 to 45% narrower than by G₀W₀ in our tests."], "caution": "Some of these results are doubtful; see the notes after them.", "values": {"refractive_index_at_long_wavelengths": 1.76, "electronic_permittivity": 3.11, "refractive_index_at_589_nm": 1.83, "refractive_index_at_589_nm_by_polarisation": {"at 32° from a": 1.62, "at 47° from b": 1.8, "at 28° from c": 2.03}, "birefringence_at_long_wavelengths": 0.305, "birefringence_at_589_nm": 0.409, "abbe_number": 14, "onset_of_direct_absorption_at_1_per_μm_eV": 3.65, "onset_above_band_gap_eV": 0.0, "onset_of_direct_absorption_at_10_per_μm_eV": 3.65, "direct_absorption_at_589_nm_per_μm": 0, "efficiency_of_an_ideal_solar_cell_0.5_μm_thick_by_direct_absorption_percent": 0.6}, "structure": {"cell": {"a": 6.969, "b": 8.822, "c": 9.309, "alpha": 79.79, "beta": 73.4, "gamma": 78}, "sites": [["Si", "2i", 0.2136, 0.3649, 0.2442], ["C", "2i", 0.0245, 0.5452, 0.2876], ["C", "2i", 0.1529, 0.1999, 0.3961], ["C", "2i", 0.1761, 0.0245, 0.8152], ["C", "2i", 0.1915, 0.3127, 0.0636], ["C", "2i", 0.3216, 0.8807, 0.8585], ["C", "2i", 0.3614, 0.7522, 0.2801], ["C", "2i", 0.3674, 0.7937, 0.6023], ["C", "2i", 0.394, 0.7686, 0.744], ["C", "2i", 0.4268, 0.6215, 0.3921], ["C", "2i", 0.4385, 0.6515, 0.5323], ["C", "2i", 0.4885, 0.3922, 0.2296], ["C", "2i", 0.4865, 0.4668, 0.3631], ["H", "2i", -0.0101, 0.1984, 0.4268], ["H", "2i", 0.0341, 0.5886, 0.3875], ["H", "2i", 0.0422, 0.6393, 0.1937], ["H", "2i", 0.0462, 0.9911, 0.7923], ["H", "2i", 0.037, 0.2887, 0.085], ["H", "2i", 0.1284, 0.4822, 0.6902], ["H", "2i", 0.1194, 0.0985, 0.9056], ["H", "2i", 0.1973, 0.2106, 0.4967], ["H", "2i", 0.2052, 0.81, 0.3226], ["H", "2i", 0.2111, 0.4071, 0.9699], ["H", "2i", 0.2319, 0.0881, 0.3572], ["H", "2i", 0.2505, 0.0949, 0.7138], ["H", "2i", 0.2477, 0.8193, 0.9673], ["H", "2i", 0.2967, 0.2085, 0.0261], ["H", "2i", 0.2974, 0.9029, 0.5506], ["H", "2i", 0.3713, 0.7106, 0.1744], ["H", "2i", 0.4586, 0.8413, 0.2542], ["H", "2i", 0.4512, 0.9173, 0.8803], ["H", "2i", 0.4539, 0.5433, 0.8812]], "relaxed_in": "r²SCAN+rVV10", "starting_structure": "a measured one from the Crystallography Open Database"}, "ground_state": {"method": "r²SCAN+rVV10", "program": "dft", "energy_above_hull_meV_per_atom": 80, "magnetic_order": "none"}, "notes_on_the_results": {"notes": ["Every transition is moved up by 0.65 eV, which makes the least direct gap 3.65 eV, as in HSE06. That is also its band gap.", "The transition across r²SCAN+rVV10's least direct gap, at a point near k = (0.21, 0.38, 0.13), is allowed: its Kane energy 2|p|²/m is 1.88 eV, as a mean over polarisations.", "Some polarisation reaches 1 per μm at 3.65 eV, but from 3.97 to 4.41 eV none does, and only at 5.92 eV do they all. The first polarisation lies at 31° from c and the last at 26° from a, 85° apart. In between, the strongest absorption falls back to 0.00 per μm, at 3.97 eV.", "Up to 11 eV, the mean ε₂, smoothed by 0.1 eV, has 6 peaks, of which the lowest in energy and the most prominent are 5.7 at 3.7 eV, 2.0 at 4.6 eV, 2.3 at 5.4 eV and 1.7 at 6.9 eV.", "A weaker band lies below the main absorption, and the onset at 1 per μm may be either's.", "The remaining notes are on the crystal's structure and ground state.", "Its volume ends 7% smaller than in the measured structure from which it began. The calculation leaves out thermal and zero-point expansion."]}, "run_times": {"this_property": ["HSE06 single point with band energies (64 atoms, 24 k-points, bands at 6 k-points): 45 s on 32 vCPUs (AMD EPYC).", "r²SCAN+rVV10 single point with independent-particle optics (64 atoms, 36 k-points, 211 bands, k·p interpolation between the k-points): 44 s on 16 vCPUs (AMD EPYC).", "r²SCAN+rVV10 single point with independent-particle optics (64 atoms, 36 k-points, 1 k-point for the optics, 86 empty bands): 33 s on 16 vCPUs (Intel Xeon).", "Together these used 45 vCPU-minutes."]}}